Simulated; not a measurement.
{"formula": "DyBi2O4I", "space_group": "P4/mmm", "property": "large polarons", "method": {"name": "r²SCAN, by Fröhlich's model and Feynman's solution of it, from the band masses, the Born charges and the vibrations at Γ", "program": "our DFT code", "known_error": "In our tests on six simple semiconductors and halides, the electrons' coupling lay within 20% of the value that follows from measurements in five (listed by Devreese, arXiv:cond-mat/0004497) and was half of it in CuCl (whose measured phonon we took from memory), and holes, edges of d or f bands and compounds of Pb, Bi or Po weren't tested; none of those tests used our PAW files with 4f in the core."}, "notes": ["Spin–orbit coupling is left out. Where an edge is made of the levels of Bi or I, other than s levels, it can change that carrier's mass severalfold, and the other values change with the mass.", "With 4f held in the core, the band edges are those of the other electrons, and the real crystal may have a 4f level between them.", "Masses are in electron masses, at the polar phonons' energy from each band edge, and α is the Fröhlich coupling. The model leaves out short-range forces, which can trap a carrier whatever its α.", "The remaining notes are on the crystal's structure and ground state.", "Dy is calculated as trivalent, with its 4f electrons held in the core, so their moment and levels are left out. Its PAW file is pslibrary's, regenerated with an added f projector that was set by agreement with VASP.", "The gap in r²SCAN is typically 20 to 30% too narrow, by our tests."], "structure": {"cell": {"a": 3.907, "c": 9.677}, "sites": [["Dy", "1a", 0, 0, 0], ["Bi", "2h", 0.5, 0.5, 0.2543], ["O", "4i", 0, 0.5, 0.1414], ["I", "1b", 0, 0, 0.5]], "relaxed_in": "r²SCAN", "starting_structure": "a measured one from the Crystallography Open Database"}, "values": {"electron_frohlich_coupling": 1.22, "electron_polaron_binding_meV": 51, "electron_polaron_mass_m_e": 0.3, "hole_frohlich_coupling": 2.94, "hole_polaron_binding_meV": 120, "hole_polaron_mass_m_e": 2.3, "mean_longitudinal_polar_phonon_meV": 41}, "ground_state": {"method": "r²SCAN", "program": "our DFT code", "energy_above_hull_meV_per_atom": 0, "magnetic_order_without_4f_moments": "none"}, "notes_on_the_results": {"notes": ["ε∞ is 5.95 and ε₀ is 25.0, and 1/ε∞ − 1/ε₀, as a mean over directions, is 0.128. The longitudinal polar modes that screen most lie between 10 and 64 meV. One mean stands for them only roughly.", "Electrons, at Γ: the conductivity mass is 0.24, and α uses ⟨√m⟩² = 0.24. Summed over the polar modes, α is 1.22, and with a mean phonon of 41 meV the length √(ħ/2mω) is 19.6 Å. The polaron is bound by 50.7 meV, and its mass is 0.30.", "Holes, at X: the conductivity mass is 0.71, and α uses ⟨√m⟩² = 1.3. Summed over the polar modes, α is 2.94, and with a mean phonon of 39 meV the length √(ħ/2mω) is 8.5 Å. The polaron is bound by 120 meV, and its mass is 2.3. With the band's anisotropy, the coupling adds to the polaron's mass, to first order, as α = 5.05 would in a round band. By direction and band, the masses run from about 0.24 to 84 or more, so one mass stands for them only roughly. The band is no ellipsoid, and by a rough estimate its warping could change the polaron's mass by a tenth to a fifth.", "Each band within 0.12 eV of an edge is calculated out to 0.4 Å⁻¹ from it, and interpolated smoothly between the calculated directions. The conductivity mass is from the carriers' mean squared speed in those bands, by Boltzmann's weights. Their kT is set to two fifths of the phonons' energy, so that a parabolic band's current would be carried at that energy.", "For the coupling and the range of masses, a band is taken as a parabola in each direction, which understates α and the polaron's mass where it flattens further out. Where it doesn't reach the phonons' energy, the parabola is fitted where it comes nearest to that, and is rough. In the coupling, a split-off band counts by its Boltzmann factor at 300 K, or is left out if it's over 0.04 eV away and flat in some direction. A polaron's mass is the conductivity mass times the factor that Feynman's whole solution gives for the ellipsoid that best fits its band."]}, "run_times": {"this_property": ["Our DFT code, r²SCAN DFPT Γ-point phonons, permittivity and Born charges with their ground state (8 atoms, 100 k-points, 400-point k-mesh for the field's response in a reduced basis, 864-point k-mesh for the sum of the electric susceptibility): 1.9 min on 16 vCPUs (AMD EPYC).", "Our DFT code, r²SCAN single point with band energies, 2 runs (8 atoms, 64 k-points): 10 s (bands at 49 k-points) and 11 s (bands at 56 k-points) on 4 vCPUs (AMD EPYC).", "Our DFT code, r²SCAN single point with band energies (8 atoms, 64 k-points, bands at 169 k-points): 6 s on 16 vCPUs (Intel Xeon).", "Together these used 33 vCPU-minutes."]}}